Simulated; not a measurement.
{"formula": "Ca6In3Al", "space_group": "P2_1/m", "property": "plasma frequency and Fermi velocity", "method": {"name": "r²SCAN", "program": "The DFT code and BoltzTraP2 26.3.1", "known_error": "In our tests on 28 metals, its plasma frequencies missed the measured ones by 13% in the median and were mostly too high, most of all in the magnets Fe and FeSn, at 1.7 and 2.6 times the measured."}, "notes": ["BoltzTraP2 interpolated the bands from 1986 irreducible k-points. The sums over the Fermi surface are at 300 K, without spin–orbit coupling. The plasma frequency is Drude's, unscreened. All electrons are taken to have one mean free path λ, which isn't calculated. Correlations that make electrons heavier are left out."], "values": {"plasma_frequency_eV": 1.31, "rms_fermi_velocity_1e5_m_per_s": 2.39, "resistivity_times_mean_free_path_1e-16_ohm_m2": 75.2, "lowest_plasma_frequency_eV": 1.19, "highest_plasma_frequency_eV": 1.38, "resistivity_times_mean_free_path_along_best_axis_1e-16_ohm_m2": 65.9, "resistivity_times_mean_free_path_along_worst_axis_1e-16_ohm_m2": 96.5}, "structure": {"cell": {"a": 9.435, "b": 5.481, "c": 12.213, "beta": 110.48}, "sites": [["Ca", "2e", 0.0242, 0.25, 0.4163], ["Ca", "2e", 0.2641, 0.25, 0.0013], ["Ca", "2e", 0.362, 0.25, 0.3328], ["Ca", "2e", 0.3937, 0.25, 0.627], ["Ca", "2e", 0.6503, 0.25, 0.1809], ["Ca", "2e", 0.8453, 0.25, 0.8336], ["In", "2e", 0.1066, 0.25, 0.7191], ["In", "2e", 0.7326, 0.25, 0.533], ["In", "2e", 0.9618, 0.25, 0.1262], ["Al", "2e", 0.5522, 0.25, 0.8928]], "relaxed_in": "r²SCAN", "starting_structure": "a calculated one from the Alexandria database"}, "ground_state": {"method": "r²SCAN", "program": "dft", "energy_above_hull_meV_per_atom": 52, "magnetic_order": "none"}, "notes_on_the_results": {"notes": ["The plasma frequency is 1.38 eV along b, 1.36 at 2° from the normal to the bc plane and 1.19 at 2° from c, with a root mean square of 1.31. On their own k-mesh, these sums have 0.34 states per eV and atom at the Fermi level.", "The resistivity times λ is 65.9 × 10⁻¹⁶ Ω m² along b, 69.6 normal to the bc plane and 96.5 along c, with a harmonic mean of 75.2."]}, "run_times": {"this_property": ["r²SCAN single point with band energies, 10 runs (20 atoms, 96 k-points): from 21 s (bands at 109 k-points) to 2.1 min (bands at 993 k-points) on 16 vCPUs, summing to 8.1 min.", "BoltzTraP2, band interpolation and Boltzmann transport, 5 runs (20 atoms, 9 bands): from 2 s (42 irreducible k-points) to 20 s (1,986 irreducible k-points) on 4 vCPUs (AMD EPYC), summing to 30 s.", "Together these used 2.2 vCPU-hours."]}}